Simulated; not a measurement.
{"formula": "W2Rh5Pt5", "space_group": "C2/m", "property": "plasma frequency and Fermi velocity", "method": {"name": "r²SCAN", "program": "The DFT code and BoltzTraP2 26.3.1", "known_error": "In our tests on 28 metals, its plasma frequencies missed the measured ones by 13% in the median and were mostly too high, most of all in the magnets Fe and FeSn, at 1.7 and 2.6 times the measured."}, "notes": ["BoltzTraP2 interpolated the bands from 6860 irreducible k-points. The sums over the Fermi surface are at 300 K, without spin–orbit coupling. The plasma frequency is Drude's, unscreened. All electrons are taken to have one mean free path λ, which isn't calculated. Correlations that make electrons heavier are left out."], "structure": {"cell": {"a": 11.564, "b": 3.874, "c": 8.697, "beta": 115.8}, "sites": [["W", "4i", 0.0881, 0, 0.7513], ["Rh", "2a", 0, 0, 0], ["Rh", "4i", 0.1629, 0, 0.4982], ["Rh", "4i", 0.2609, 0, 0.256], ["Pt", "2d", 0, 0.5, 0.5], ["Pt", "4i", 0.3342, 0, 0.999], ["Pt", "4i", 0.4201, 0, 0.7488]], "relaxed_in": "r²SCAN", "starting_structure": "a calculated one from the Alexandria database"}, "values": {"plasma_frequency_eV": 3.34, "rms_fermi_velocity_1e5_m_per_s": 2.86, "resistivity_times_mean_free_path_1e-16_ohm_m2": 13.8, "lowest_plasma_frequency_eV": 2.95, "highest_plasma_frequency_eV": 3.72, "resistivity_times_mean_free_path_along_best_axis_1e-16_ohm_m2": 10.9, "resistivity_times_mean_free_path_along_worst_axis_1e-16_ohm_m2": 17.2}, "ground_state": {"method": "r²SCAN", "program": "dft", "energy_above_hull_meV_per_atom": 12, "magnetic_order": "none"}, "notes_on_the_results": {"notes": ["The plasma frequency is 3.72 eV along b, 3.31 at 2° from c and 2.95 at 2° from the normal to the bc plane, with a root mean square of 3.34. On their own k-mesh, these sums have 0.76 states per eV and atom at the Fermi level.", "The resistivity times λ is 10.9 × 10⁻¹⁶ Ω m² along b, 15.0 at 2° from c and 17.2 at 2° from the normal to the bc plane, with a harmonic mean of 13.8."]}, "run_times": {"this_property": ["r²SCAN single point with band energies, 18 runs (12 atoms, 240 k-points): from 18 s (bands at 320 k-points) to 36 s (bands at 850 k-points) on 16 vCPUs, summing to 7.6 min.", "BoltzTraP2, band interpolation and Boltzmann transport, 4 runs (12 atoms): from 4 s (10 bands, 124 irreducible k-points) to 30 s (10 bands, 2,378 irreducible k-points) on 4 vCPUs (AMD EPYC), summing to 45 s.", "BoltzTraP2, band interpolation and Boltzmann transport (12 atoms, 9 bands, 6,860 irreducible k-points): 2.2 min on 32 vCPUs (AMD EPYC).", "Together these used 3.3 vCPU-hours."]}}